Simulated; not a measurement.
{"formula": "MgCN2", "space_group": "Pnma", "property": "band gap", "method": {"name": "HSE06, without phonons or spin–orbit coupling, but for the values that name the coupling", "program": "dft"}, "notes": ["HSE06's band edges were sought on its k-mesh, at points where the ground state's bands lie at or near their edges, and where its own levels pointed to a narrower gap. So a place that symmetry doesn't fix is usually taken from those bands, and is only rough.", "Coordinates of k are in the reciprocal axes of the conventional cell."], "structure": {"cell": {"a": 10.818, "b": 3.261, "c": 4.791}, "sites": [["Mg", "4c", 0.1282, 0.25, 0.0737], ["C", "4c", 0.3789, 0.25, 0.0761], ["N", "4c", 0.3166, 0.25, 0.8619], ["N", "4c", 0.4349, 0.25, 0.2973]], "relaxed_in": "r²SCAN", "starting_structure": "a guess, made by putting other elements into another crystal's structure, and relaxing or resizing it with learned potentials"}, "values": {"band_gap_eV": 5.72, "gap_type": "direct", "valence_top_at": "near k = (0, 0, 0.48)", "conduction_bottom_at": "near k = (0, 0, 0.48)", "least_direct_gap_eV": 5.72, "band_gap_with_spin_orbit_eV": 5.72}, "ground_state": {"method": "r²SCAN", "program": "dft", "energy_above_hull_meV_per_atom": 30, "band_gap_eV": 4.91, "magnetic_order": "none"}, "notes_on_the_results": {"notes": ["The valence bands are as high at a point near k = (0, 0, 0.4), to within 0.01 eV.", "Spin–orbit coupling doesn't change the gap in r²SCAN on this structure, and so is taken not to change HSE06's.", "The remaining notes are on the crystal's structure and ground state.", "The crystal lies 30 meV per atom above another structure of this formula, one from the Materials Project in space group R-3m."], "on_the_method": {"known_error": "In our tests on crystals other than halides to which it gave 4 to 6 eV, HSE06 missed 14 measured band gaps by 0.4 eV on average, nearly always too narrow, and 28 edges of absorption by as much, either way."}}, "run_times": {"this_property": ["HSE06 single point with band energies (16 atoms, 32 k-points, bands at 5 k-points): 11 s on 16 vCPUs (AMD EPYC).", "r²SCAN+SOC single point with band energies (16 atoms, 64 k-points, with a search for the band edges over many further k-points): 12 s on 16 vCPUs (AMD EPYC).", "Together these used 6.1 vCPU-minutes.", "Of these, the runs added for a study of the band edges with spin–orbit coupling (methods run: r²SCAN+SOC) used 3.2 vCPU-minutes.", "A calculation may also rest on runs that weren't added for it."]}}